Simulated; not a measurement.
{"formula": "Gd2GeO5", "space_group": "P2_1/c", "property": "infrared spectrum", "method": {"name": "r²SCAN, from the harmonic vibrations at Γ and the Born charges, with those charges from Berry phases, and with the electronic permittivity in HSE06", "program": "dft", "known_error": "In our tests of r²SCAN on 200 measured infrared and Raman lines of 41 crystals, half of the frequencies were within 1.6% and nine in ten within 7%, soft ones worst, but no intensity was compared with a measurement; none of those tests was on a magnet."}, "notes": ["By symmetry, the optical modes are 24Ag + 24Bg, seen in Raman spectra alone; and 23Au + 22Bu, seen in infrared spectra alone.", "The lines are at their harmonic, transverse frequencies. Stability away from Γ wasn't calculated. Intensities are areas, averaged over directions and for a mole of the formula as it's written. A relative one has the largest as 100, and is null where symmetry forbids the line. Brackets give the direction of the field that is absorbed. Only the main shares of the kinetic energy are given. A line with no motion named may still stretch bonds.", "The remaining notes are on the crystal's structure and ground state.", "The gap in r²SCAN is typically 20 to 30% too narrow, by our tests.", "r²SCAN can choose the wrong magnetic order, or give one to a crystal that really has none."], "caution": "Some of these results are doubtful; see the notes after them.", "structure": {"cell": {"a": 9.333, "b": 7.087, "c": 6.841, "beta": 104.98}, "sites": [["Gd", "4e", 0.0256, 0.127, 0.2313], ["Gd", "4e", 0.3671, 0.1356, 0.0446], ["Ge", "4e", 0.3018, 0.5911, 0.0232], ["O", "4e", 0.1099, 0.635, 0.9928], ["O", "4e", 0.1105, 0.1171, 0.9332], ["O", "4e", 0.2848, 0.0816, 0.3275], ["O", "4e", 0.3908, 0.7034, 0.494], ["O", "4e", 0.39, 0.0599, 0.7194]], "relaxed_in": "r²SCAN", "starting_structure": "a calculated one from the Materials Project"}, "values": {"infrared_active_lines": 45, "strongest_line_cm-1": 293, "its_intensity_km_per_mol": 729, "total_intensity_km_per_mol": 5859, "highest_polar_longitudinal_frequency_cm-1": 862, "lines": [{"frequency_cm-1": 62, "symmetry": "Bg", "relative_intensity": null, "raman_active": true, "kinetic_energy": "Gd 47%, O 32%, Ge 22%"}, {"frequency_cm-1": 71, "symmetry": "Ag", "relative_intensity": null, "raman_active": true, "kinetic_energy": "Gd 80%"}, {"frequency_cm-1": 82, "symmetry": "Ag", "relative_intensity": null, "raman_active": true, "kinetic_energy": "Gd 81%"}, {"frequency_cm-1": 86, "symmetry": "Au (∥ b)", "relative_intensity": 0, "raman_active": false, "kinetic_energy": "Gd 90%"}, {"frequency_cm-1": 86, "symmetry": "Bu (⊥ b)", "relative_intensity": 3, "raman_active": false, "kinetic_energy": "Gd 88%"}, {"frequency_cm-1": 88, "symmetry": "Au (∥ b)", "relative_intensity": 1, "raman_active": false, "kinetic_energy": "Gd 86%"}, {"frequency_cm-1": 94, "symmetry": "Bg", "relative_intensity": null, "raman_active": true, "kinetic_energy": "Gd 44%, Ge 29%, O 26%"}, {"frequency_cm-1": 95, "symmetry": "Ag", "relative_intensity": null, "raman_active": true, "kinetic_energy": "Gd 86%"}, {"frequency_cm-1": 100, "symmetry": "Bg", "relative_intensity": null, "raman_active": true, "kinetic_energy": "Gd 88%"}, {"frequency_cm-1": 105, "symmetry": "Bu (⊥ b)", "relative_intensity": 1, "raman_active": false, "kinetic_energy": "Gd 89%"}, {"frequency_cm-1": 109, "symmetry": "Au (∥ b)", "relative_intensity": 0, "raman_active": false, "kinetic_energy": "Gd 84%"}, {"frequency_cm-1": 111, "symmetry": "Bg", "relative_intensity": null, "raman_active": true, "kinetic_energy": "Gd 65%, O 21%"}, {"frequency_cm-1": 112, "symmetry": "Ag", "relative_intensity": null, "raman_active": true, "kinetic_energy": "Gd 93%"}, {"frequency_cm-1": 119, "symmetry": "Ag", "relative_intensity": null, "raman_active": true, "kinetic_energy": "Gd 52%, O 36%"}, {"frequency_cm-1": 119, "symmetry": "Au (∥ b)", "relative_intensity": 0, "raman_active": false, "kinetic_energy": "Gd 75%, Ge 16%"}, {"frequency_cm-1": 129, "symmetry": "Au (∥ b)", "relative_intensity": 6, "raman_active": false, "kinetic_energy": "Gd 59%, O 32%"}, {"frequency_cm-1": 135, "symmetry": "Ag", "relative_intensity": null, "raman_active": true, "kinetic_energy": "Gd 96%"}, {"frequency_cm-1": 138, "symmetry": "Bg", "relative_intensity": null, "raman_active": true, "kinetic_energy": "Gd 60%, Ge 24%, O 16%"}, {"frequency_cm-1": 151, "symmetry": "Bu (⊥ b)", "relative_intensity": 22, "raman_active": false, "kinetic_energy": "Gd 66%, O 18%, Ge 15%"}, {"frequency_cm-1": 152, "symmetry": "Au (∥ b)", "relative_intensity": 0, "raman_active": false, "kinetic_energy": "Ge 36%, O 36%, Gd 29%"}, {"frequency_cm-1": 166, "symmetry": "Ag", "relative_intensity": null, "raman_active": true, "kinetic_energy": "O 41%, Gd 33%, Ge 26%"}, {"frequency_cm-1": 169, "symmetry": "Bg", "relative_intensity": null, "raman_active": true, "kinetic_energy": "Gd 65%, O 29%"}, {"frequency_cm-1": 170, "symmetry": "Bu (⊥ b)", "relative_intensity": 24, "raman_active": false, "kinetic_energy": "Gd 43%, O 40%, Ge 16%"}, {"frequency_cm-1": 175, "symmetry": "Bg", "relative_intensity": null, "raman_active": true, "kinetic_energy": "Gd 51%, O 34%, Ge 15%"}, {"frequency_cm-1": 176, "symmetry": "Bu (⊥ b)", "relative_intensity": 23, "raman_active": false, "kinetic_energy": "Gd 41%, Ge 30%, O 30%"}, {"frequency_cm-1": 176, "symmetry": "Au (∥ b)", "relative_intensity": 24, "raman_active": false, "kinetic_energy": "O 50%, Gd 30%, Ge 20%"}, {"frequency_cm-1": 177, "symmetry": "Ag", "relative_intensity": null, "raman_active": true, "kinetic_energy": "Gd 40%, Ge 34%, O 26%"}, {"frequency_cm-1": 188, "symmetry": "Bg", "relative_intensity": null, "raman_active": true, "kinetic_energy": "Gd 45%, O 36%, Ge 20%"}, {"frequency_cm-1": 190, "symmetry": "Bu (⊥ b)", "relative_intensity": 6, "raman_active": false, "kinetic_energy": "Gd 68%, O 21%"}, {"frequency_cm-1": 197, "symmetry": "Au (∥ b)", "relative_intensity": 0, "raman_active": false, "kinetic_energy": "O 38%, Ge 34%, Gd 28%"}, {"frequency_cm-1": 202, "symmetry": "Ag", "relative_intensity": null, "raman_active": true, "kinetic_energy": "O 47%, Ge 45%", "motion": "shifts GeO₄ groups"}, {"frequency_cm-1": 206, "symmetry": "Bu (⊥ b)", "relative_intensity": 7, "raman_active": false, "kinetic_energy": "O 54%, Gd 26%, Ge 19%"}, {"frequency_cm-1": 207, "symmetry": "Au (∥ b)", "relative_intensity": 25, "raman_active": false, "kinetic_energy": "O 59%, Gd 23%, Ge 18%"}, {"frequency_cm-1": 212, "symmetry": "Bg", "relative_intensity": null, "raman_active": true, "kinetic_energy": "Gd 76%, O 18%"}, {"frequency_cm-1": 215, "symmetry": "Bu (⊥ b)", "relative_intensity": 4, "raman_active": false, "kinetic_energy": "O 88%", "motion": "turns GeO₄ groups"}, {"frequency_cm-1": 221, "symmetry": "Ag", "relative_intensity": null, "raman_active": true, "kinetic_energy": "O 53%, Ge 41%", "motion": "shifts GeO₄ groups"}, {"frequency_cm-1": 226, "symmetry": "Bu (⊥ b)", "relative_intensity": 13, "raman_active": false, "kinetic_energy": "O 66%, Ge 20%"}, {"frequency_cm-1": 232, "symmetry": "Ag", "relative_intensity": null, "raman_active": true, "kinetic_energy": "O 88%"}, {"frequency_cm-1": 244, "symmetry": "Bg", "relative_intensity": null, "raman_active": true, "kinetic_energy": "O 68%, Ge 24%"}, {"frequency_cm-1": 245, "symmetry": "Bg", "relative_intensity": null, "raman_active": true, "kinetic_energy": "O 61%, Ge 22%, Gd 17%"}, {"frequency_cm-1": 247, "symmetry": "Au (∥ b)", "relative_intensity": 0, "raman_active": false, "kinetic_energy": "O 84%", "motion": "turns GeO₄ groups"}, {"frequency_cm-1": 255, "symmetry": "Bg", "relative_intensity": null, "raman_active": true, "kinetic_energy": "O 79%, Gd 19%", "motion": "turns GeO₄ groups"}, {"frequency_cm-1": 273, "symmetry": "Bu (⊥ b)", "relative_intensity": 2, "raman_active": false, "kinetic_energy": "O 82%", "motion": "turns GeO₄ groups"}, {"frequency_cm-1": 274, "symmetry": "Ag", "relative_intensity": null, "raman_active": true, "kinetic_energy": "O 73%, Ge 19%"}, {"frequency_cm-1": 279, "symmetry": "Au (∥ b)", "relative_intensity": 0, "raman_active": false, "kinetic_energy": "O 87%", "motion": "turns GeO₄ groups"}, {"frequency_cm-1": 283, "symmetry": "Ag", "relative_intensity": null, "raman_active": true, "kinetic_energy": "O 90%", "motion": "stretches Gd–O"}, {"frequency_cm-1": 293, "symmetry": "Bu (⊥ b)", "relative_intensity": 100, "raman_active": false, "kinetic_energy": "O 81%", "motion": "stretches Gd–O"}, {"frequency_cm-1": 298, "symmetry": "Au (∥ b)", "relative_intensity": 1, "raman_active": false, "kinetic_energy": "O 94%", "motion": "stretches Gd–O"}, {"frequency_cm-1": 308, "symmetry": "Bg", "relative_intensity": null, "raman_active": true, "kinetic_energy": "O 85%", "motion": "bends GeO₄ groups"}, {"frequency_cm-1": 319, "symmetry": "Au (∥ b)", "relative_intensity": 27, "raman_active": false, "kinetic_energy": "O 80%, Ge 16%", "motion": "bends GeO₄ groups"}, {"frequency_cm-1": 322, "symmetry": "Bu (⊥ b)", "relative_intensity": 12, "raman_active": false, "kinetic_energy": "O 76%, Ge 20%"}, {"frequency_cm-1": 332, "symmetry": "Bg", "relative_intensity": null, "raman_active": true, "kinetic_energy": "O 95%", "motion": "stretches Gd–O"}, {"frequency_cm-1": 333, "symmetry": "Bu (⊥ b)", "relative_intensity": 83, "raman_active": false, "kinetic_energy": "O 80%, Ge 17%", "motion": "bends GeO₄ groups"}, {"frequency_cm-1": 334, "symmetry": "Ag", "relative_intensity": null, "raman_active": true, "kinetic_energy": "O 93%", "motion": "stretches Gd–O"}, {"frequency_cm-1": 342, "symmetry": "Au (∥ b)", "relative_intensity": 65, "raman_active": false, "kinetic_energy": "O 87%", "motion": "stretches Gd–O"}, {"frequency_cm-1": 347, "symmetry": "Ag", "relative_intensity": null, "raman_active": true, "kinetic_energy": "O 92%", "motion": "bends GeO₄ groups"}, {"frequency_cm-1": 357, "symmetry": "Ag", "relative_intensity": null, "raman_active": true, "kinetic_energy": "O 90%", "motion": "bends GeO₄ groups"}, {"frequency_cm-1": 371, "symmetry": "Bu (⊥ b)", "relative_intensity": 22, "raman_active": false, "kinetic_energy": "O 89%", "motion": "stretches Gd–O"}, {"frequency_cm-1": 373, "symmetry": "Bg", "relative_intensity": null, "raman_active": true, "kinetic_energy": "O 95%", "motion": "bends GeO₄ groups"}, {"frequency_cm-1": 373, "symmetry": "Au (∥ b)", "relative_intensity": 0, "raman_active": false, "kinetic_energy": "O 81%, Ge 16%", "motion": "bends GeO₄ groups"}, {"frequency_cm-1": 390, "symmetry": "Bg", "relative_intensity": null, "raman_active": true, "kinetic_energy": "O 79%, Ge 19%", "motion": "bends GeO₄ groups"}, {"frequency_cm-1": 394, "symmetry": "Bu (⊥ b)", "relative_intensity": 4, "raman_active": false, "kinetic_energy": "O 94%", "motion": "stretches Gd–O"}, {"frequency_cm-1": 394, "symmetry": "Ag", "relative_intensity": null, "raman_active": true, "kinetic_energy": "O 96%", "motion": "stretches Gd–O"}, {"frequency_cm-1": 398, "symmetry": "Au (∥ b)", "relative_intensity": 0, "raman_active": false, "kinetic_energy": "O 86%", "motion": "bends GeO₄ groups"}, {"frequency_cm-1": 400, "symmetry": "Bg", "relative_intensity": null, "raman_active": true, "kinetic_energy": "O 87%", "motion": "stretches Gd–O"}, {"frequency_cm-1": 414, "symmetry": "Au (∥ b)", "relative_intensity": 26, "raman_active": false, "kinetic_energy": "O 92%", "motion": "bends GeO₄ groups"}, {"frequency_cm-1": 414, "symmetry": "Bg", "relative_intensity": null, "raman_active": true, "kinetic_energy": "O 90%", "motion": "stretches Gd–O"}, {"frequency_cm-1": 437, "symmetry": "Ag", "relative_intensity": null, "raman_active": true, "kinetic_energy": "O 89%", "motion": "stretches Gd–O"}, {"frequency_cm-1": 441, "symmetry": "Bu (⊥ b)", "relative_intensity": 14, "raman_active": false, "kinetic_energy": "O 90%", "motion": "bends GeO₄ groups"}, {"frequency_cm-1": 452, "symmetry": "Ag", "relative_intensity": null, "raman_active": true, "kinetic_energy": "O 93%", "motion": "stretches Gd–O"}, {"frequency_cm-1": 453, "symmetry": "Bu (⊥ b)", "relative_intensity": 27, "raman_active": false, "kinetic_energy": "O 96%", "motion": "stretches Gd–O"}, {"frequency_cm-1": 457, "symmetry": "Au (∥ b)", "relative_intensity": 10, "raman_active": false, "kinetic_energy": "O 92%", "motion": "bends GeO₄ groups"}, {"frequency_cm-1": 458, "symmetry": "Bg", "relative_intensity": null, "raman_active": true, "kinetic_energy": "O 88%", "motion": "bends GeO₄ groups"}, {"frequency_cm-1": 495, "symmetry": "Ag", "relative_intensity": null, "raman_active": true, "kinetic_energy": "O 96%", "motion": "stretches Gd–O"}, {"frequency_cm-1": 500, "symmetry": "Bu (⊥ b)", "relative_intensity": 2, "raman_active": false, "kinetic_energy": "O 95%", "motion": "stretches Gd–O"}, {"frequency_cm-1": 518, "symmetry": "Au (∥ b)", "relative_intensity": 1, "raman_active": false, "kinetic_energy": "O 99%", "motion": "stretches Gd–O"}, {"frequency_cm-1": 538, "symmetry": "Bg", "relative_intensity": null, "raman_active": true, "kinetic_energy": "O 98%", "motion": "stretches Gd–O"}, {"frequency_cm-1": 670, "symmetry": "Ag", "relative_intensity": null, "raman_active": true, "kinetic_energy": "O 89%", "motion": "stretches Ge–O antisymmetrically"}, {"frequency_cm-1": 672, "symmetry": "Au (∥ b)", "relative_intensity": 5, "raman_active": false, "kinetic_energy": "O 89%", "motion": "stretches Ge–O antisymmetrically"}, {"frequency_cm-1": 674, "symmetry": "Bu (⊥ b)", "relative_intensity": 72, "raman_active": false, "kinetic_energy": "O 89%", "motion": "stretches Ge–O antisymmetrically"}, {"frequency_cm-1": 682, "symmetry": "Bg", "relative_intensity": null, "raman_active": true, "kinetic_energy": "O 89%", "motion": "stretches Ge–O antisymmetrically"}, {"frequency_cm-1": 715, "symmetry": "Bu (⊥ b)", "relative_intensity": 66, "raman_active": false, "kinetic_energy": "O 86%", "motion": "stretches Ge–O antisymmetrically"}, {"frequency_cm-1": 723, "symmetry": "Bg", "relative_intensity": null, "raman_active": true, "kinetic_energy": "O 85%", "motion": "stretches Ge–O antisymmetrically"}, {"frequency_cm-1": 724, "symmetry": "Au (∥ b)", "relative_intensity": 0, "raman_active": false, "kinetic_energy": "O 86%", "motion": "stretches Ge–O antisymmetrically"}, {"frequency_cm-1": 752, "symmetry": "Ag", "relative_intensity": null, "raman_active": true, "kinetic_energy": "O 86%", "motion": "stretches Ge–O"}, {"frequency_cm-1": 775, "symmetry": "Au (∥ b)", "relative_intensity": 53, "raman_active": false, "kinetic_energy": "O 87%", "motion": "stretches Ge–O"}, {"frequency_cm-1": 776, "symmetry": "Ag", "relative_intensity": null, "raman_active": true, "kinetic_energy": "O 84%, Ge 16%", "motion": "stretches Ge–O antisymmetrically"}, {"frequency_cm-1": 789, "symmetry": "Bg", "relative_intensity": null, "raman_active": true, "kinetic_energy": "O 98%", "motion": "stretches Ge–O"}, {"frequency_cm-1": 801, "symmetry": "Bu (⊥ b)", "relative_intensity": 6, "raman_active": false, "kinetic_energy": "O 97%", "motion": "stretches Ge–O"}, {"frequency_cm-1": 819, "symmetry": "Au (∥ b)", "relative_intensity": 28, "raman_active": false, "kinetic_energy": "O 93%", "motion": "stretches Ge–O"}, {"frequency_cm-1": 821, "symmetry": "Bu (⊥ b)", "relative_intensity": 13, "raman_active": false, "kinetic_energy": "O 83%, Ge 17%", "motion": "stretches Ge–O antisymmetrically"}, {"frequency_cm-1": 834, "symmetry": "Ag", "relative_intensity": null, "raman_active": true, "kinetic_energy": "O 94%", "motion": "stretches Ge–O"}, {"frequency_cm-1": 844, "symmetry": "Bg", "relative_intensity": null, "raman_active": true, "kinetic_energy": "O 85%", "motion": "stretches Ge–O antisymmetrically"}]}, "ground_state": {"method": "r²SCAN", "program": "dft", "energy_above_hull_meV_per_atom": 0, "magnetic_order": "antiferromagnetic", "kind_of_order_is_decided_in_this_method": false}, "notes_on_the_results": {"notes": ["The field's k-mesh was a little too coarse. So HSE06's response is corrected by half of the change that PBEsol shows from that mesh to a converged one, since HSE06's electronic permittivity changed by about that share in our tests. Uncorrected, the mean electronic permittivity is 3.60. In our tests HSE06's electronic permittivity was 5% below the measured one in MnO, and 7 to 25% below PBEsol+U's in four oxides.", "The second strongest line, at 333 cm⁻¹, is 83% as strong as the strongest, so a small error could make them change places.", "The Born charges, as means over directions and each element's atoms, are 3.94 for Gd, 3.32 for Ge and −2.24 for O.", "The remaining notes are on the crystal's structure and ground state.", "The magnetic order is undecided, since the lowest states are too close to rank with confidence."]}, "run_times": {"this_property": ["r²SCAN finite-difference Γ-point phonons with their ground state (32 atoms, 24 k-points, spin-polarised): 30 min on 16 vCPUs (AMD EPYC).", "r²SCAN single point with Berry-phase polarisation, 49 runs (32 atoms, 48 k-points, spin-polarised): 2.4 to 8.2 min each on 16 vCPUs, summing to 2.8 h.", "HSE06 single point (32 atoms, 6 k-points, spin-polarised): 2.7 min on 16 vCPUs (AMD EPYC).", "HSE06 DFPT permittivity and Born charges with their ground state (32 atoms, 6 k-points, spin-polarised): 17 min on 32 vCPUs (Intel Xeon).", "PBEsol single point (32 atoms, 24 k-points, spin-polarised): 88 s on 4 vCPUs (AMD EPYC).", "PBEsol single point (32 atoms, 90 k-points, spin-polarised): 68 s on 16 vCPUs (AMD EPYC).", "PBEsol single point with band energies, 2 runs (32 atoms, 90 k-points, spin-polarised): 2.2 min (bands at 21 k-points) and 2.7 min (bands at 76 k-points) on 16 vCPUs (AMD EPYC).", "PBEsol DFPT permittivity and Born charges with their ground state, 2 runs (32 atoms, spin-polarised): 1.8 min (6 k-points) and 4.9 min (24 k-points, 96-point k-mesh for the field's response in a reduced basis) on 16 vCPUs (AMD EPYC).", "Together these used 66 vCPU-hours."]}}